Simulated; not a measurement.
{"formula": "LiBi2PtO6", "space_group": "P2_1/c", "property": "plasma frequency and Fermi velocity", "method": {"name": "r²SCAN", "program": "The DFT code and BoltzTraP2 26.3.1", "known_error": "In our tests on 28 metals, its plasma frequencies missed the measured ones by 13% in the median and were mostly too high, most of all in the magnets Fe and FeSn, at 1.7 and 2.6 times the measured."}, "notes": ["BoltzTraP2 interpolated the bands from 1640 irreducible k-points. The sums over the Fermi surface are at 300 K, without spin–orbit coupling. The plasma frequency is Drude's, unscreened. All electrons are taken to have one mean free path λ, which isn't calculated. Correlations that make electrons heavier are left out.", "These are the figures of the magnetic order that is given, and can change much with that order.", "The remaining notes are on the crystal's structure and ground state.", "Without a U, r²SCAN can turn an insulating oxide or halide with moments into a metal.", "r²SCAN can give a metal moments that are too large, or that the real one lacks, and can choose the wrong order."], "caution": "The crystal's structure or ground state is in some doubt; see the notes after the results.", "structure": {"cell": {"a": 5.457, "b": 5.918, "c": 9.366, "beta": 124.71}, "sites": [["Li", "2a", 0, 0, 0], ["Bi", "4e", 0.2377, 0.0717, 0.7327], ["Pt", "2d", 0.5, 0, 0.5], ["O", "4e", 0.1478, 0.0511, 0.2575], ["O", "4e", 0.2122, 0.6681, 0.029], ["O", "4e", 0.3821, 0.2264, 0.0699]], "relaxed_in": "r²SCAN", "starting_structure": "a calculated one from the Alexandria database"}, "values": {"plasma_frequency_eV": 1.39, "rms_fermi_velocity_1e5_m_per_s": 1.47, "resistivity_times_mean_free_path_1e-16_ohm_m2": 40.8, "lowest_plasma_frequency_eV": 1.13, "highest_plasma_frequency_eV": 1.64, "resistivity_times_mean_free_path_along_best_axis_1e-16_ohm_m2": 32.0, "resistivity_times_mean_free_path_along_worst_axis_1e-16_ohm_m2": 60.3, "spin_polarisation_of_current_percent": -21}, "ground_state": {"method": "r²SCAN", "program": "dft", "energy_above_hull_meV_per_atom": 24, "magnetic_order": "ferromagnetic", "kind_of_order_is_decided_in_this_method": false}, "notes_on_the_results": {"notes": ["The plasma frequency is 1.64 eV at 2° from c, 1.36 along b and 1.13 at 2° from the normal to the bc plane, with a root mean square of 1.39.", "The resistivity times λ is 32.0 × 10⁻¹⁶ Ω m² along c, 38.7 along b and 60.3 normal to the bc plane, with a harmonic mean of 40.8.", "The mean plasma frequency is 0.88 eV for the majority spin and 1.08 eV for the minority spin, which add in squares. In these sums the two spins have 0.22 and 0.20 states per eV and atom, with root-mean-square velocities of 1.27 and 1.67 × 10⁵ m/s. With one relaxation time, the current's spin polarisation is 21%, in favour of the minority spin.", "The remaining notes are on the crystal's structure and ground state.", "The magnetic order is undecided, since the lowest states are too close to rank with confidence.", "The moments vanish in a run with spin–orbit coupling, so the magnetic order that is given may exist only without it."]}, "run_times": {"this_property": ["r²SCAN single point with band energies, 9 runs (20 atoms, 350 k-points, spin-polarised): from 56 s (bands at 95 k-points) to 3.2 min (bands at 547 k-points) on 16 vCPUs (Intel Xeon), summing to 16 min.", "BoltzTraP2, band interpolation and Boltzmann transport, 4 runs (20 atoms, 8 bands): from 3 s (95 irreducible k-points) to 13 s (1,640 irreducible k-points) on 4 vCPUs (Intel Xeon), summing to 24 s.", "Together these used 4.2 vCPU-hours."]}}